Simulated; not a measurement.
{"material": "Pnma PtGe(001) on Pbam Ti₉Se₂(100)", "family": "joints between two conductors", "design": {"substrate": "Ti9Se2", "film": "PtGe", "fit": 1}, "method": "One abrupt interface between two stoichiometric slabs in vacuum, at 0 K, with the film strained to the substrate. Indices are on the axes of each space group's standard setting. Each crystal was relaxed beforehand in r²SCAN+rVV10 in VASP. The learned potential PET-MAD ranked its faces and endings, and with D3 chose the arrangement, and but for magnetic metals and some other magnets set the film's thinning and inner displacements and each slab's far face, which DFT holds as they are. r²SCAN+rVV10 in our DFT code (PAW, 480 eV, dipole correction) relaxed up to 6 Å on each side of the interface, and the same atoms of each slab alone, for up to three pairs of endings. The values are those of the pair with the highest work of separation less the cost of its two cuts, which is the potential's less what the bare slabs gain in DFT.", "check_against_measurements": {"summary": "The works were compared with published values for 30 pairs. The 6 pairs of solid elements, whose values rest on estimated surface energies, were 0.27 J/m² off (root mean square), but the 24 of a metal on a carbide, nitride or boride, mostly measured as liquid drops and then raised by 28% (the median by which the solid metals' calculated surface energies exceed their liquids' measured surface tensions), were 1.3 J/m² too high on average, and their differences hardly beat predicting none (1.15 against 1.26 J/m²). The work functions of 41 faces, nearly all of elements, were 0.31 eV off, and 0.11 eV too low on average. Works between other compounds, and the distance, are unchecked. About a fifth of the library was added after this comparison: most of its magnets, ordered alloys and semimetals, every crystal of over 24 atoms, and those with Pr, Nd or a noble gas.", "properties": {"work of separation": {"bar": "missed, with an error in a change of 1.18 J/m², against a bar of 0.45 and 1.44 for predicting no change", "least_change_taken_as_resolved": "1.45 J/m²"}, "contact potential": {"bar": "missed, with an error in a change of 0.41 eV, against a bar of 0.30 and 0.82 for predicting no change", "least_change_taken_as_resolved": "0.45 eV"}}}, "warnings": ["Nothing tests how far the two crystals would react in time, or whether this interface could be grown. Other faces, endings or oxygen contents can give very different values."], "caution": "Some of these results are doubtful; see the notes after them.", "substrate": {"formula": "Ti9Se2", "space_group": "Pbam", "lattice_lengths_A": [6.796, 15.381, 3.469], "face": "(100)", "cells_in_the_ending": 1, "outer_planes_before_relaxing": "Ti, Ti₂ at 0.8 Å, Ti₂ at 1.2 Å, Ti₂ at 2.0 Å (the cut goes through a plane of Ti₂, and leaves it partly filled, with Ti)", "on_the_relaxed_bare_face": "each element's outermost atom lies at a depth of 0.0 Å for Ti and 2.4 Å for Se", "bare_work_function_eV": 3.9}, "film": {"formula": "PtGe", "space_group": "Pnma", "lattice_lengths_A": [5.757, 3.713, 6.092], "face": "(001)", "cells_in_the_ending": 1, "outer_planes_before_relaxing": "Ge, Pt at 0.6 Å, Pt at 1.3 Å, Ge at 2.0 Å", "on_the_relaxed_bare_face": "each element's outermost atom lies at a depth of 0.0 Å for Ge and 1.0 Å for Pt", "note": "The lattice lengths are the unstrained crystal's, and the bare levels the strained film's.", "bare_work_function_eV": 4.76}, "fit": "5 cells of PtGe(001) on 2 of Ti₉Se₂(100), with [1-10] along [001], in 106.7 Å² and 168 atoms; the film is strained by +1.5% and −1.6% in the plane and +0.2% along its normal", "values": {"work_of_separation_J_per_m2": 3.79, "shortest_distance_across_A": 2.5, "contact_potential_eV": 0.87}, "standard_errors": {}, "definitions": {"work_of_separation_J_per_m2": "The energy to part the interface into two relaxed slabs, with the film still strained.", "shortest_distance_across_A": "The shortest distance between an atom of the substrate and one of the film.", "contact_potential_eV": "The film's work function less the substrate's, on the bare faces that join."}, "search": ["the learned potential PET-MAD, with D3's dispersion, relaxed 48 placings of 3 pairs of endings, and has a work of separation of 3.96 J/m² for this one", "Ti₉Se₂ ends, before relaxing and in one cell of its face, in Ti, Ti₂ at 0.8 Å, Ti₂ at 1.2 Å, Ti₂ at 2.0 Å (the cut goes through a plane of Ti₂, and leaves it partly filled, with Ti)", "PtGe ends, before relaxing and in one cell of its face, in Ge, Pt at 0.6 Å, Pt at 1.3 Å, Ge at 2.0 Å"], "other_endings": ["in the same DFT with Ti₉Se₂ ending in Ti, Ti at 0.4 Å, Ti₂ at 1.2 Å, TiSe₂ at 1.9 Å (the cut goes through a plane of Ti₂, and leaves it partly filled, with Ti), which ranks 0.60 J/m² behind: contact potential +1.35 eV and work of separation 3.19 J/m², with a bare work function of 3.42 eV for Ti₉Se₂ and Ge–Ti nearest across (its joined cell's furthest atom, of Pt, moved 1.43 Å; less sure, for a rearranged joined cell and the start of a reaction or of mixing)", "in the same DFT with Ti₉Se₂ ending in Ti, TiSe₂ at 0.7 Å, Ti₂ at 1.4 Å, Ti₂ at 2.2 Å (the cut goes through a plane of Ti₂, and leaves it partly filled, with Ti), which ranks 1.31 J/m² behind: contact potential +0.85 eV and work of separation 2.51 J/m², with a bare work function of 3.91 eV for Ti₉Se₂ and Ge–Ti nearest across (its joined cell's furthest atom, of Pt, moved 2.17 Å; less sure, for a rearranged joined cell)"], "bonding": "shortest distance across 2.50 Å (Ge–Ti, the film's atom first); contacts within 1.17 times their covalent radii and 0.7 Å of both atoms' shortest: Ge–Ti 19.7 per nm² at 2.50–3.16 Å, Pt–Ti 25.3 per nm² at 2.50–3.36 Å", "structure": {"cell_A": [[-6.938, 0.0, 0.0], [-3.469, -15.381, 0.0], [0.0, 0.0, 38.4]], "symbols": "Ti Se Ti Se Ti Ti Ti Ti Ti Ti Ti Ti Se Ti Se Ti Ti Ti Ti Ti Ti Ti Ti Se Ti Se Ti Ti Ti Ti Ti Ti Ti Ti Se Ti Se Ti Ti Ti Ti Ti Ti Ti Ti Se Ti Se Ti Ti Ti Ti Ti Ti Ti Ti Se Ti Se Ti Ti Ti Ti Ti Ti Ti Ti Se Ti Se Ti Ti Ti Ti Ti Ti Ti Ti Se Ti Se Ti Ti Ti Ti Ti Ti Ti Ge Pt Pt Ge Ge Pt Pt Ge Ge Pt Pt Ge Ge Pt Pt Ge Ge Pt Pt Ge Ge Pt Pt Ge Ge Pt Pt Ge Ge Pt Pt Ge Ge Pt Pt Ge Ge Pt Pt Ge Ge Pt Pt Ge Ge Pt Pt Ge Ge Pt Pt Ge Ge Pt Pt Ge Ge Pt Pt Ge Ge Pt Pt Ge Ge Pt Pt Ge Ge Pt Pt Ge Ge Pt Pt Ge Ge Pt Pt Ge", "substrate_atoms": 88, "positions_from_the_learned_potential_A": [[-5.21, -13.28, 6.74], [-5.21, -4.59, 7.3], [-6.94, -15.3, 7.38], [-5.2, -10.78, 7.29], [-5.21, -2.12, 7.91], [-6.94, -8.96, 7.9], [-6.94, -12.21, 8.71], [-5.2, -6.78, 8.62], [-5.2, -14.54, 9.16], [-6.94, -4.49, 9.22], [-6.94, -1.25, 9.83], [-5.2, -9.84, 9.87], [-5.2, -3.04, 10.51], [-6.94, -7.71, 10.44], [-5.2, -12.35, 10.72], [-5.2, -5.58, 11.24], [-6.94, -14.18, 11.31], [-6.94, -10.91, 12.05], [-5.2, -0.86, 12.07], [-5.2, -8.55, 12.45], [-6.94, -3.22, 12.46], [-6.94, -6.51, 13.21], [-5.2, -13.24, 13.3], [-5.2, -4.66, 13.84], [-3.47, 0.0, 13.96], [-5.2, -10.72, 14.08], [-5.2, -2.14, 14.66], [-6.93, -8.94, 14.69], [-6.92, -12.2, 15.33], [-5.31, -6.83, 15.37], [-5.24, -14.62, 15.95], [-6.96, -4.37, 15.79], [-6.9, -1.21, 16.69], [-4.95, -9.83, 16.68], [-5.25, -3.03, 17.27], [-6.87, -7.9, 17.42], [-5.18, -12.38, 17.29], [-5.48, -5.59, 17.97], [-6.89, -13.95, 18.54], [-6.97, -10.76, 18.41], [-4.82, -1.14, 19.34], [-4.97, -8.87, 19.27], [-7.12, -3.32, 19.22], [-7.13, -6.7, 20.07], [-8.68, -13.28, 6.74], [-1.74, -4.59, 7.3], [-3.48, -15.3, 7.38], [-8.67, -10.78, 7.29], [-1.74, -2.12, 7.91], [-3.47, -8.96, 7.9], [-3.47, -12.21, 8.71], [-1.73, -6.78, 8.62], [-8.67, -14.54, 9.16], [-3.47, -4.49, 9.22], [-3.47, -1.25, 9.83], [-8.67, -9.84, 9.87], [-1.73, -3.04, 10.51], [-3.47, -7.71, 10.44], [-8.67, -12.35, 10.72], [-1.73, -5.58, 11.24], [-3.47, -14.18, 11.31], [-3.47, -10.91, 12.05], [-1.73, -0.86, 12.07], [-8.67, -8.55, 12.45], [-3.47, -3.22, 12.46], [-3.47, -6.51, 13.21], [-8.67, -13.24, 13.3], [-1.73, -4.66, 13.84], [0.0, 0.0, 13.96], [-8.67, -10.72, 14.08], [-1.75, -2.12, 14.64], [-3.48, -8.87, 14.59], [-3.46, -12.24, 15.31], [-1.63, -6.85, 15.46], [-8.59, -14.55, 15.85], [-3.5, -4.48, 15.83], [-3.53, -1.17, 16.78], [-8.86, -9.86, 16.56], [-1.76, -3.01, 17.18], [-3.58, -7.36, 17.27], [-8.65, -12.37, 17.26], [-1.64, -5.56, 18.03], [-3.33, -14.18, 18.05], [-3.48, -11.31, 18.98], [-1.71, -0.75, 18.79], [-2.04, -8.77, 18.96], [-3.46, -3.62, 18.97], [-3.48, -6.6, 20.06], [-6.72, -14.34, 31.66], [-0.85, -2.7, 30.91], [-3.32, -1.11, 30.4], [-0.82, -0.5, 29.8], [-4.82, -0.17, 28.64], [-5.76, -14.95, 27.99], [-8.19, -13.4, 27.34], [-2.42, -1.7, 26.69], [-6.65, -14.38, 25.58], [-0.97, -2.54, 24.87], [-3.41, -1.16, 24.22], [-1.18, -0.34, 23.26], [-5.12, -0.34, 22.52], [-6.47, -15.17, 21.33], [-9.04, -14.32, 20.36], [-2.37, -2.19, 20.73], [-5.33, -2.04, 31.66], [-2.93, -5.78, 30.91], [-5.4, -4.18, 30.4], [-2.91, -3.57, 29.8], [-6.9, -3.25, 28.64], [-4.38, -2.64, 27.99], [-6.8, -1.1, 27.34], [-4.5, -4.78, 26.69], [-5.32, -2.0, 25.64], [-2.94, -5.78, 24.99], [-5.38, -4.05, 24.38], [-2.88, -3.71, 23.52], [-7.08, -3.21, 22.58], [-4.5, -2.83, 21.85], [-6.97, -1.26, 21.09], [-5.26, -4.78, 20.42], [-7.41, -5.11, 31.66], [-5.02, -8.85, 30.91], [-7.48, -7.26, 30.4], [-4.99, -6.65, 29.8], [-2.04, -6.32, 28.64], [-6.46, -5.72, 27.99], [-1.94, -4.17, 27.34], [-6.58, -7.85, 26.69], [-7.35, -5.03, 25.61], [-5.31, -9.06, 24.71], [-7.44, -7.23, 24.45], [-4.92, -6.67, 23.85], [-2.03, -6.56, 22.58], [-6.57, -5.58, 22.33], [-1.91, -4.7, 20.94], [-7.13, -9.34, 20.94], [-2.56, -8.19, 31.66], [-7.1, -11.93, 30.91], [-2.62, -10.33, 30.4], [-7.07, -9.73, 29.8], [-4.13, -9.4, 28.64], [-8.54, -8.79, 27.99], [-4.03, -7.25, 27.34], [-8.67, -10.93, 26.69], [-2.54, -8.27, 25.6], [-7.09, -11.76, 24.95], [-2.76, -10.38, 24.29], [-7.47, -9.61, 23.47], [-4.46, -10.04, 22.43], [-2.61, -8.71, 21.44], [-5.22, -7.81, 21.68], [-8.24, -11.98, 20.41], [-4.64, -11.27, 31.66], [-9.18, -15.01, 30.91], [-4.7, -13.41, 30.4], [-9.15, -12.8, 29.8], [-6.21, -12.47, 28.64], [-3.68, -11.87, 27.99], [-6.11, -10.33, 27.34], [-3.81, -14.0, 26.69], [-4.63, -11.35, 25.62], [-9.17, -14.97, 24.94], [-4.58, -13.46, 24.31], [-8.94, -12.86, 23.67], [-6.35, -12.95, 22.62], [-3.37, -12.18, 21.86], [-5.78, -11.47, 20.68], [-4.63, -13.8, 20.28]], "relaxed_positions_A": [[-5.21, -13.28, 6.74], [-5.21, -4.59, 7.3], [-6.94, -15.3, 7.38], [-5.2, -10.78, 7.29], [-5.21, -2.12, 7.91], [-6.94, -8.96, 7.9], [-6.94, -12.21, 8.71], [-5.2, -6.78, 8.62], [-5.2, -14.54, 9.16], [-6.94, -4.49, 9.22], [-6.94, -1.25, 9.83], [-5.2, -9.84, 9.87], [-5.2, -3.04, 10.51], [-6.94, -7.71, 10.44], [-5.2, -12.35, 10.72], [-5.2, -5.58, 11.24], [-6.94, -14.18, 11.31], [-6.94, -10.91, 12.05], [-5.2, -0.86, 12.07], [-5.2, -8.55, 12.45], [-6.94, -3.22, 12.46], [-6.94, -6.51, 13.21], [-5.2, -13.24, 13.3], [-5.2, -4.66, 13.84], [-3.47, 0.0, 13.96], [-5.2, -10.72, 14.08], [-5.2, -2.15, 14.65], [-6.94, -8.88, 14.69], [-6.92, -12.19, 15.35], [-5.24, -6.84, 15.44], [-5.22, -14.58, 15.94], [-6.95, -4.45, 15.85], [-6.9, -1.16, 16.7], [-5.08, -9.83, 16.67], [-5.25, -3.0, 17.27], [-6.86, -7.78, 17.46], [-5.18, -12.36, 17.31], [-5.33, -5.56, 18.05], [-6.88, -13.83, 18.71], [-6.94, -10.77, 18.45], [-4.95, -1.04, 19.3], [-5.03, -8.84, 19.33], [-7.09, -3.25, 19.32], [-7.09, -6.63, 20.11], [-8.68, -13.28, 6.74], [-1.74, -4.59, 7.3], [-3.48, -15.3, 7.38], [-8.67, -10.78, 7.29], [-1.74, -2.12, 7.91], [-3.47, -8.96, 7.9], [-3.47, -12.21, 8.71], [-1.73, -6.78, 8.62], [-8.67, -14.54, 9.16], [-3.47, -4.49, 9.22], [-3.47, -1.25, 9.83], [-8.67, -9.84, 9.87], [-1.73, -3.04, 10.51], [-3.47, -7.71, 10.44], [-8.67, -12.35, 10.72], [-1.73, -5.58, 11.24], [-3.47, -14.18, 11.31], [-3.47, -10.91, 12.05], [-1.73, -0.86, 12.07], [-8.67, -8.55, 12.45], [-3.47, -3.22, 12.46], [-3.47, -6.51, 13.21], [-8.67, -13.24, 13.3], [-1.73, -4.66, 13.84], [0.0, 0.0, 13.96], [-8.67, -10.72, 14.08], [-1.73, -2.13, 14.64], [-3.47, -8.85, 14.62], [-3.46, -12.23, 15.33], [-1.72, -6.89, 15.52], [-8.62, -14.51, 15.88], [-3.49, -4.46, 15.87], [-3.5, -1.16, 16.75], [-8.75, -9.81, 16.58], [-1.74, -3.01, 17.22], [-3.58, -7.54, 17.44], [-8.65, -12.32, 17.29], [-1.72, -5.58, 18.03], [-3.35, -14.14, 18.09], [-3.54, -11.22, 19.0], [-1.73, -0.72, 18.83], [-1.91, -8.79, 19.11], [-3.46, -3.54, 19.03], [-3.42, -6.61, 20.09], [-6.74, -14.28, 31.75], [-0.88, -2.64, 31.0], [-3.34, -1.05, 30.49], [-0.85, -0.44, 29.89], [-4.84, -0.11, 28.73], [-5.79, -14.89, 28.08], [-8.21, -13.34, 27.43], [-2.45, -1.64, 26.78], [-6.68, -14.33, 25.68], [-1.03, -2.49, 24.95], [-3.45, -1.09, 24.28], [-1.11, -0.33, 23.46], [-5.11, -0.23, 22.58], [-6.41, -15.16, 21.42], [-9.02, -14.23, 20.39], [-2.34, -2.15, 20.78], [-5.36, -1.98, 31.75], [-2.96, -5.72, 31.0], [-5.42, -4.12, 30.49], [-2.93, -3.51, 29.89], [-6.93, -3.19, 28.73], [-4.4, -2.58, 28.08], [-6.83, -1.04, 27.43], [-4.53, -4.72, 26.78], [-5.34, -1.95, 25.72], [-2.96, -5.63, 25.08], [-5.42, -4.02, 24.47], [-2.9, -3.62, 23.57], [-7.05, -3.16, 22.64], [-4.52, -2.74, 21.89], [-7.03, -1.11, 21.19], [-5.21, -4.74, 20.52], [-7.44, -5.05, 31.75], [-5.04, -8.79, 31.0], [-7.51, -7.2, 30.49], [-5.01, -6.59, 29.89], [-2.07, -6.26, 28.73], [-6.48, -5.66, 28.08], [-1.97, -4.11, 27.43], [-6.61, -7.79, 26.78], [-7.39, -4.98, 25.71], [-5.17, -8.78, 24.99], [-7.57, -7.2, 24.52], [-4.91, -6.55, 23.91], [-2.09, -6.58, 22.61], [-6.6, -5.57, 22.41], [-1.91, -4.64, 21.03], [-7.05, -9.24, 21.11], [-2.58, -8.13, 31.75], [-7.12, -11.87, 31.0], [-2.65, -10.27, 30.49], [-7.09, -9.67, 29.89], [-4.15, -9.34, 28.73], [-8.56, -8.73, 28.08], [-4.05, -7.19, 27.43], [-8.69, -10.87, 26.78], [-2.61, -8.23, 25.68], [-7.15, -11.81, 25.06], [-2.73, -10.36, 24.33], [-7.29, -9.62, 23.68], [-4.54, -9.95, 22.57], [-2.57, -8.81, 21.53], [-5.09, -7.67, 21.72], [-8.25, -11.83, 20.43], [-4.66, -11.21, 31.75], [-9.2, -14.95, 31.0], [-4.73, -13.35, 30.49], [-9.18, -12.74, 29.89], [-6.23, -12.41, 28.73], [-3.71, -11.81, 28.08], [-6.13, -10.27, 27.43], [-3.83, -13.94, 26.78], [-4.66, -11.25, 25.71], [-9.26, -14.92, 25.01], [-4.61, -13.38, 24.39], [-8.97, -12.85, 23.67], [-6.36, -12.92, 22.69], [-3.32, -12.0, 21.85], [-5.81, -11.41, 20.78], [-4.6, -13.72, 20.37]], "largest_force_eV_per_A": 0.048}, "notes_on_the_results": {"warnings": ["The joined cell has rearranged, moving an atom of Ge in PtGe by 1.6 Å, and another search could end elsewhere."]}, "run_times": ["structure search with the learned potential PET-MAD and D3 (168 atoms): 483 s on 16 vCPUs (AMD EPYC).", "r²SCAN+rVV10 relaxation of a slab in our DFT code, 7 runs (80 to 168 atoms): 309 to 3,235 s each on 16 vCPUs (Intel Xeon).", "r²SCAN+rVV10 single point of a slab in our DFT code, 3 runs (168 atoms): 262 to 322 s each on 60 vCPUs (Intel Xeon).", "r²SCAN+rVV10 single point of a slab in our DFT code, 4 runs (80 to 88 atoms): 88 to 207 s each on 16 vCPUs (Intel Xeon)."]}